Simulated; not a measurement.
{"formula": "AgCu2SbTe4", "space_group": "I-42m", "property": "electric field gradients and quadrupole couplings", "method": {"name": "r²SCAN+rVV10", "program": "dft", "known_error": "In our tests on 74 crystals, 83 quadrupole couplings of various elements lay typically 10% from the measured ones, and within 25% four times in five, though small ones can be far off."}, "notes": ["The gradients are for atoms at rest. Vzz is the tensor's principal value of largest size. A coupling is the size of eQVzz/h, for the isotope's tabulated quadrupole moment Q (Stone, IAEA, INDC(NDS)-0833, 2021).", "Spin–orbit coupling is left out, which can move the gradients at and beside Sb and Te. In our tests it moved some heavy elements' by next to nothing, and Bi's in Bi₂Se₃ by over half.", "The remaining notes are on the crystal's structure and ground state.", "r²SCAN+rVV10 puts Cu's and Ag's filled d levels too high, so such a compound's gap is typically 0.6 to 1.1 eV too narrow, and can close."], "caution": "Some of these results are doubtful; see the notes after them.", "values": {"sites": {"Ag": {"Vzz_1e21_V_per_m2": 0.24, "asymmetry": 0.0}, "Cu": {"Vzz_1e21_V_per_m2": -0.79, "asymmetry": 0.0, "Vzz_axis": "along c", "isotope": "63Cu", "quadrupole_coupling_size_MHz": 4.19, "highest_NQR_line_MHz": 2.1}, "Sb": {"Vzz_1e21_V_per_m2": 0.86, "asymmetry": 0.0, "isotope": "121Sb", "quadrupole_coupling_size_MHz": 11.3, "highest_NQR_line_MHz": 3.38}, "Te": {"Vzz_1e21_V_per_m2": 56.5, "asymmetry": 0.01}}}, "structure": {"cell": {"a": 6.182, "c": 12.149}, "sites": [["Ag", "2a", 0, 0, 0], ["Cu", "4d", 0, 0.5, 0.25], ["Sb", "2b", 0, 0, 0.5], ["Te", "8i", 0.2465, 0.2465, 0.1418]], "relaxed_in": "r²SCAN+rVV10", "starting_structure": "a calculated one from the Alexandria database"}, "ground_state": {"method": "r²SCAN+rVV10", "program": "dft", "energy_above_hull_meV_per_atom": 43, "magnetic_order": "none"}, "notes_on_the_results": {"notes": ["By Löwdin's projections, Cu's d orbitals hold 9.79 electrons, and dxy + dx²−y² − (dxz + dyz)/2 − dz² is −0.04, with z along the axis of Vzz. These counts move charge from anions to cations, so they compare only between sites with like neighbours, and to about 0.03 electron. A positive imbalance makes Vzz more positive, but uneven p orbitals, which aren't counted, often outweigh it.", "At Ag, Sb and Te, a coarser mesh of k-points may change the gradient by up to a quarter, or by 0.04 × 10²¹ V/m² where it is small."]}, "run_times": {"this_property": ["r²SCAN+rVV10 single point with electric field gradients, 2 runs (8 atoms): 21 s (864 k-points) and 27 s (2,025 k-points) on 16 vCPUs (AMD EPYC).", "r²SCAN+rVV10 single point (8 atoms, 392 k-points): 51 s on 4 vCPUs (AMD EPYC).", "Together these used 16 vCPU-minutes."]}}